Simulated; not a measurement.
{"formula": "LiTiVO5", "space_group": "C2/c", "property": "orbital make-up of the electronic states", "method": {"name": "r²SCAN, with Löwdin's projections of the states", "program": "our DFT code", "known_error": "In our tests on 61 crystals, our DFT code and VASP agreed within 0.05 eV on a centre and 1 point on a share nine times in ten, but another choice of orbitals often changes a share by 10 to 60% of itself, and typically moves a centre by 0.1 eV, or by 0.3 for an early metal's d and 0.7 for a metal's p."}, "notes": ["Our DFT code projects the states on free atoms' orbitals, made orthogonal by Löwdin's method, and our own script averages over energy, so counts and shares are approximate.", "A shell's centre is the mean energy of the middle 80% of its filled states, over all its element's atoms, and its marks are the means around their 10% and 90% points. Its count includes its share of the bonds, so a formally empty shell has one too.", "What a shell has below the lowest energy that is counted, as in the 2s bands of N, O and F, is left out, so its count can be short.", "Energies are from the valence-band top, and states are counted down to −12 eV. A shell may have gaps between its marks, so its centre is a mean and needn't be a level. Weight in a distant band can pull a mark far out, and the centre too.", "The shares of the highest filled and the lowest empty state are means over any states that are degenerate with them. Those within 0.3 eV can differ, since a flatter band nearby can outweigh that state.", "The rest of the states lies in shells that aren't named, such as most elements' outer s, or in no orbital, as between the atoms. Most metals' empty p shells aren't projected on, so their neighbours' counts and shares take in part of that weight.", "The remaining notes are on the crystal's structure and ground state.", "In a chromate or an alkali metal's vanadate, the gap in r²SCAN can be too wide, as four were by 15 to 23% in our tests."], "structure": {"cell": {"a": 6.342, "b": 8.999, "c": 7.089, "beta": 113.35}, "sites": [["Li", "4e", 0, 0.286, 0.25], ["Ti", "4a", 0, 0, 0], ["V", "4e", 0, 0.6945, 0.25], ["O", "4e", 0, 0.0716, 0.25], ["O", "8f", 0.1371, 0.1946, 0.635], ["O", "8f", 0.1911, 0.4169, 0.9303]], "relaxed_in": "r²SCAN", "starting_structure": "a calculated one from the Alexandria database"}, "values": {"filled_shells": {"Ti 3d": {"electrons_per_atom": 1.9, "centre_eV": -3.04, "lower_mark_eV": -4.2, "upper_mark_eV": -1.0}, "V 3d": {"electrons_per_atom": 2.9, "centre_eV": -3.47, "lower_mark_eV": -4.3, "upper_mark_eV": -1.8}, "O 2p": {"electrons_per_atom": 4.8, "centre_eV": -2.25, "lower_mark_eV": -4.0, "upper_mark_eV": -0.4}}, "shares_within_0.3_eV_of_the_valence_band_top_percent": {"O 2p": 93, "Ti 3d": 3, "V 3d": 2, "the rest": 2}, "shares_within_0.3_eV_of_the_conduction_band_bottom_percent": {"Ti 3d": 50, "V 3d": 39, "O 2p": 9, "the rest": 2}, "shares_of_the_highest_filled_state_percent": {"O 2p": 98, "the rest": 2}, "shares_of_the_lowest_empty_state_percent": {"Ti 3d": 58, "V 3d": 39, "O 2p": 2, "the rest": 1}}, "ground_state": {"method": "r²SCAN", "program": "our DFT code", "energy_above_hull_meV_per_atom": 43, "magnetic_order": "none"}, "run_times": {"this_property": ["Our DFT code, r²SCAN single point with density of states (16 atoms, 100 k-points, 1,296-point k-mesh for the density of states): 44 s on 16 vCPUs (Intel Xeon)."]}}